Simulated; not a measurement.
{"formula": "Ag2Au9Al4", "space_group": "P-3m1", "property": "Bader charges", "method": {"name": "r²SCAN, with Bader's analysis of the density", "program": "our DFT code", "known_error": "In our tests on over 100 crystals, our DFT code's and VASP's mean charges of an element differed by 0.01 e in the median, and by about 0.3 e at most, in perchlorates, where our DFT code's match a calculation with all the electrons."}, "notes": ["Sites are numbered by element in the order of the structure's list, and are given only where an element's atoms differ by 0.05 e or more.", "A Bader charge is not an oxidation state: in a salt it's usually smaller, and in an alloy it also counts how the atoms share the space.", "Our own script averages the atoms' charges, and gives any maximum of the density on a bond between two like atoms of a non-metal or metalloid to those atoms.", "Electrons between the atoms, as in an electride, count as an atom's unless the density has a maximum there.", "The values leave out spin–orbit coupling."], "structure": {"cell": {"a": 4.359, "c": 16.132}, "sites": [["Ag", "2d", "1/3", "2/3", 0.2677], ["Au", "1a", 0, 0, 0], ["Au", "2c", 0, 0, 0.1789], ["Au", "2c", 0, 0, 0.354], ["Au", "2d", "1/3", "2/3", 0.0826], ["Au", "2d", "1/3", "2/3", 0.4515], ["Al", "2d", "1/3", "2/3", 0.6119], ["Al", "2d", "1/3", "2/3", 0.8812]], "relaxed_in": "r²SCAN", "starting_structure": "a calculated one from the Alexandria database"}, "values": {"mean_charges_e": {"Ag": 0.18, "Au": -0.89, "Al": 1.91}, "charges_of_unlike_sites_e": {"Au1": -0.26, "Au2": -0.8, "Au3": -1.16, "Au4": -1.06, "Au5": -0.85, "Al1": 1.93, "Al2": 1.88}, "mean_basin_volumes_Å3": {"Ag": 17.7, "Au": 22.3, "Al": 7.3}}, "ground_state": {"method": "r²SCAN", "program": "our DFT code", "energy_above_hull_meV_per_atom": 81, "magnetic_order": "none"}, "run_times": {"this_property": ["Our DFT code, r²SCAN single point with Bader charges (15 atoms, 441 k-points): 21 s on 16 vCPUs (Intel Xeon)."]}}